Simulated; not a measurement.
{"formula": "Pt5InP", "space_group": "P4/mmm", "property": "vacancy", "of": {"defect": "In vacancy", "charge": 0}, "method": {"name": "r²SCAN supercell, relaxed in a fixed cell", "program": "dft", "known_error": "In 25 pure metals the vacancy's energy was 0.3 eV from the measured one on average and up to 1.1 eV off; no alloy or metallic compound was checked, and of magnetic compounds only two oxides, whose O vacancies were 0.3 and 0.9 eV too high."}, "notes": ["It is in a supercell of 56 atoms that repeats every 10.6 Å.", "In the compound the chemical potential of In is at most its element's, and wherever it is lower, the vacancy costs less by as much.", "The values leave out spin–orbit coupling."], "caution": "Some of these results are doubtful; see the notes after them.", "values": {"formation_energy_with_its_atom_put_in_its_element_eV": 2.51, "the_same_with_no_atom_moved_eV": 2.71, "element_as": "tetragonal In (space group I4/mmm)", "change_of_net_moment_muB": 0.0}, "structure": {"cell": {"a": 3.963, "c": 7.025}, "sites": [["Pt", "1a", 0, 0, 0], ["Pt", "4i", 0, 0.5, 0.2977], ["In", "1c", 0.5, 0.5, 0], ["P", "1b", 0, 0, 0.5]], "relaxed_in": "r²SCAN", "starting_structure": "a calculated one from the Materials Project"}, "ground_state": {"method": "r²SCAN", "program": "dft", "energy_above_hull_meV_per_atom": 0, "magnetic_order": "none"}, "notes_on_the_results": {"notes": ["The energy with no atom moved is rough, since it adds the gain by relaxing as found on the relaxation's coarser k-points.", "Relaxing moves the nearest atoms: 12 Pt by 0.06 Å inwards on average.", "The final run's finer k-points lowered the vacancy's energy by 0.28 eV, which is included. A learned potential (PET-OMat) gave DFT its first guess, and found no other low minimum by pushing the atoms around this vacancy."]}, "run_times": {"this_property": ["The learned potential PET-OMat, relaxations of a supercell with a vacancy (55 atoms, 1 defect position): 27 s on 16 vCPUs (Intel Xeon).", "r²SCAN relaxation in a fixed cell, 2 runs (16 k-points): 17 s (55 atoms, 3 steps) and 22 s (56 atoms, 4 steps) on 16 vCPUs (AMD EPYC).", "r²SCAN single point, 3 runs (55 atoms): from 29 s (16 k-points, spin-polarised) to 68 s (192 k-points) on 16 vCPUs (AMD EPYC), summing to 2.1 min.", "r²SCAN single point, 3 runs: from 7 s (7 atoms, 128 k-points) to 71 s (55 atoms, 16 k-points) on 4 vCPUs (AMD EPYC), summing to 1.7 min.", "Together these used 58 vCPU-minutes.", "Its runs, timed or not, include those on the perfect crystal, but not any shared ones behind its element's energy."]}}